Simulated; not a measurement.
{"formula": "KB5O7(OH)2·H2O", "space_group": "P2_1/c", "property": "spin–orbit splittings at the band edges", "method": {"name": "r²SCAN with spin–orbit coupling", "program": "dft", "known_error": "In our tests on 11 semiconductors with no atom heavier than tellurium, r²SCAN's split-off energies were typically 5% under the measured ones (in Carrier and Wei, arXiv:cond-mat/0403409), while its gaps are usually too narrow, and its spin splittings have had only one test against measurement (Sakano et al., arXiv:1205.3005)."}, "notes": ["The bands, and so the gap, were made self-consistent with spin–orbit coupling, with no atom moved.", "The crystal has an inversion, which with time reversal keeps every level twofold, so no band's spins are split.", "The remaining notes are on the crystal's structure and ground state.", "The gap in r²SCAN+rVV10 is typically 20 to 30% too narrow, by our tests."], "structure": {"cell": {"a": 9.415, "b": 7.384, "c": 11.275, "beta": 97.55}, "sites": [["K", "4e", 0.1705, 0.068, 0.2331], ["H", "4e", 0.4057, 0.1784, 0.4848], ["H", "4e", 0.4071, 0.6925, 0.78], ["H", "4e", 0.4431, 0.6572, 0.6071], ["H", "4e", 0.4596, 0.0664, 0.7238], ["B", "4e", 0.068, 0.6917, 0.0656], ["B", "4e", 0.1329, 0.0921, 0.9281], ["B", "4e", 0.2041, 0.5497, 0.2451], ["B", "4e", 0.2485, 0.0242, 0.5372], ["B", "4e", 0.3297, 0.6133, 0.4501], ["O", "4e", 0.042, 0.1981, 0.986], ["O", "4e", 0.1062, 0.6854, 0.1851], ["O", "4e", 0.1202, 0.0775, 0.8081], ["O", "4e", 0.1387, 0.5909, 0.9884], ["O", "4e", 0.2358, -0.0021, 1.0023], ["O", "4e", 0.2776, 0.05, 0.6574], ["O", "4e", 0.3134, 0.6385, 0.33], ["O", "4e", 0.3189, 0.1098, 0.4557], ["O", "4e", 0.4377, 0.6975, 0.5208], ["O", "4e", 0.4432, 0.5895, 0.7371]], "relaxed_in": "r²SCAN+rVV10", "starting_structure": "a measured one from the Crystallography Open Database"}, "values": {"r²SCAN_gap_without_the_coupling_eV": 6.95, "r²SCAN_gap_with_the_coupling_eV": 6.95, "valence_top_at": "Γ", "conduction_bottom_at": "Γ", "valence_spin_splitting_meV": 0, "valence_spin_splitting_coefficient_α_eV_Å": 0, "conduction_spin_splitting_meV": 0, "conduction_spin_splitting_coefficient_α_eV_Å": 0}, "ground_state": {"method": "r²SCAN+rVV10", "program": "dft", "energy_above_hull_meV_per_atom": 0, "magnetic_order": "none"}, "notes_on_the_results": {"notes": ["Without the coupling, neither edge is a threefold level that lies clear of the other bands, so no split-off energy is given."]}, "run_times": {"this_property": ["r²SCAN single point, 2 runs (80 atoms): 12 s (18 k-points) and 20 s (60 k-points) on 16 vCPUs (AMD EPYC).", "r²SCAN single point with band energies, 2 runs (80 atoms, 18 k-points): 12 s (bands at 5 k-points) and 33 s (bands at 58 k-points) on 16 vCPUs (AMD EPYC).", "r²SCAN+SOC single point with band energies (80 atoms, 18 k-points, with a search for the band edges over many further k-points): 53 s on 16 vCPUs (AMD EPYC).", "Together these used 35 vCPU-minutes."]}}